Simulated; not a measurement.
{"formula": "Sr3MnTiO7", "space_group": "I4mm", "property": "band gap and magnetic moments under pressure", "method": {"name": "r²SCAN+U (U = 1.7 eV on Mn and 1.4 eV on Ti), from cells of slightly less and more volume with the shape and atoms relaxed, at 0 K", "program": "dft", "known_error": "In our tests of r²SCAN on nine mostly stiff crystals without moments, the gap's dE/d ln V was on average 1.0 eV from the measured one and its dE/dP 7 meV per GPa, though a soft crystal's error per GPa can be many times that, and those tests say nothing of a magnet's slopes."}, "notes": ["The remaining notes are on the crystal's structure and ground state.", "In our tests on oxides, the gap in r²SCAN with a U missed measured ones by 0.5 eV on average, and was about as often too wide as too narrow.", "r²SCAN+U can choose the wrong magnetic order, or give one to a crystal that really has none."], "values": {"gap_slope_with_pressure_meV_per_GPa": 27.7, "gap_slope_with_log_volume_eV": -4.23, "least_direct_gap_slope_with_log_volume_eV": -4.23, "log_moment_slope_with_log_volume": 0.45, "hydrostatic_bulk_modulus_GPa": 153}, "structure": {"cell": {"a": 3.854, "c": 20.213}, "sites": [["Sr", "2a", 0, 0, 0], ["Sr", "2a", 0, 0, 0.1797], ["Sr", "2a", 0, 0, 0.3682], ["Mn", "2a", 0, 0, 0.5853], ["Ti", "2a", 0, 0, 0.7792], ["O", "2a", 0, 0, 0.4912], ["O", "2a", 0, 0, 0.6799], ["O", "2a", 0, 0, 0.8763], ["O", "4b", 0, 0.5, 0.0865], ["O", "4b", 0, 0.5, 0.2782]], "relaxed_in": "r²SCAN+U (U = 1.7 eV on Mn and 1.4 eV on Ti)", "starting_structure": "a calculated one, made by putting other elements into a structure from the Materials Project or the Crystallography Open Database and relaxing it with the learned potential PET-OMat"}, "ground_state": {"method": "r²SCAN+U", "program": "dft", "energy_above_hull_meV_per_atom": 11, "band_gap_eV": 0.92, "magnetic_order": "antiferromagnetic"}, "notes_on_the_results": {"notes": ["With 2% less and more volume (steps of 0.02 in ln V), and the shape and atoms relaxed, in the same magnetic order, the pressure changes by +3.21 and −2.90 GPa, which is a bulk modulus of 153 GPa. Each 1% of volume changes a by 0.32% and c by 0.36%.", "The r²SCAN+U gap changes by +86 meV when squeezed and by −83 meV when stretched, so dE/d ln V is −4.23 eV and dE/dP is 27.7 meV per GPa.", "The gap stays direct, so the least direct gap has nearly the same slope.", "The integral of the spin density's size, which is 0.27 μB per atom, changes by −0.87% when squeezed and by +0.91% when stretched, so d ln m/d ln V is 0.45."]}, "run_times": {"this_property": ["r²SCAN+U relaxation in a fixed cell, 6 runs (24 atoms, 128 k-points, spin-polarised): from 52 s (2 steps) to 4.2 min (6 steps) on 16 vCPUs (AMD EPYC), summing to 13 min.", "r²SCAN+U single point with band energies, 3 runs (24 atoms, 128 k-points, bands at 28 k-points, spin-polarised): 40 to 49 s each on 16 vCPUs (AMD EPYC), summing to 2.3 min.", "Together these used 4.2 vCPU-hours."]}}